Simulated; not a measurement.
{"formula": "CrF5", "space_group": "C2/c", "property": "Bader charges", "method": {"name": "r²SCAN+U+rVV10 (U = 1 eV on Cr), with Bader's analysis of the density", "program": "our DFT code", "known_error": "In our tests on over 100 crystals, our DFT code's and VASP's mean charges of an element differed by 0.01 e in the median, and by about 0.3 e at most, in perchlorates, where our DFT code's match a calculation with all the electrons."}, "notes": ["Sites are numbered by element in the order of the structure's list, and are given only where an element's atoms differ by 0.05 e or more.", "A Bader charge is not an oxidation state: in a salt it's usually smaller, and in an alloy it also counts how the atoms share the space.", "Our own script averages the atoms' charges, and gives any maximum of the density on a bond between two like atoms of a non-metal or metalloid to those atoms.", "The remaining notes are on the crystal's structure and ground state.", "In our tests on five chlorides and bromides, the gap in r²SCAN with a U was up to 1.5 eV too narrow. We have tested no fluoride, whose gap may be several eV too narrow.", "r²SCAN+U+rVV10 can choose the wrong magnetic order, or give one to a crystal that really has none."], "caution": "The crystal's structure or ground state is in some doubt; see the notes after the results.", "structure": {"cell": {"a": 4.994, "b": 8.975, "c": 6.844, "beta": 109.12}, "sites": [["Cr", "4c", 0.25, 0.25, 0], ["F", "4e", 0, 0.6723, 0.25], ["F", "8f", 0.0254, 0.1551, 0.4561], ["F", "8f", 0.1781, 0.4, 0.1317]], "relaxed_in": "r²SCAN+U+rVV10 (U = 1 eV on Cr)", "starting_structure": "a calculated one from the Materials Project"}, "values": {"mean_charges_e": {"Cr": 2.47, "F": -0.49}, "charges_of_unlike_sites_e": {"F1": -0.59, "F2": -0.47, "F3": -0.47}, "mean_basin_volumes_Å3": {"Cr": 5.8, "F": 13.3}}, "ground_state": {"method": "r²SCAN+U+rVV10", "program": "our DFT code", "energy_above_hull_meV_per_atom": 57, "magnetic_order": "ferromagnetic", "kind_of_order_is_decided_in_this_method": false}, "notes_on_the_results": {"notes": ["The remaining notes are on the crystal's structure and ground state.", "The crystal's relaxation began in space group P2_1/c with 24 atoms in the primitive cell, and ended within 0.03 Å of the higher symmetry of space group C2/c.", "The crystal lies 57 meV per atom above another structure of this formula, one from the Materials Project in space group Pbcm.", "The magnetic order is undecided, since the lowest states are too close to rank with confidence.", "The gap depends on the order: in r²SCAN+U+rVV10 and on the same k-points, another state, with opposed spins and no net moment, has a gap that is 0.08 eV wider."]}, "run_times": {"this_property": ["Our DFT code, r²SCAN+U+rVV10 single point with Bader charges (24 atoms, 160 k-points, spin-polarised): 29 s on 16 vCPUs (AMD EPYC)."]}}